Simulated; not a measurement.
{"formula": "K5AgCl6", "space_group": "C2/m", "property": "spin–orbit splittings at the band edges", "method": {"name": "r²SCAN with spin–orbit coupling", "program": "dft", "known_error": "In our tests on 11 semiconductors with no atom heavier than tellurium, r²SCAN's split-off energies were typically 5% under the measured ones (in Carrier and Wei, arXiv:cond-mat/0403409), while its gaps are usually too narrow, and its spin splittings have had only one test against measurement (Sakano et al., arXiv:1205.3005)."}, "notes": ["The bands, and so the gap, were made self-consistent with spin–orbit coupling, with no atom moved.", "The crystal has an inversion, which with time reversal keeps every level twofold, so no band's spins are split.", "Coordinates of k are in the reciprocal axes of the conventional cell.", "The remaining notes are on the crystal's structure and ground state.", "r²SCAN+rVV10 puts Cu's and Ag's filled d levels too high, so such a compound's gap is typically 1 to 2 eV too narrow, and can close."], "structure": {"cell": {"a": 7.469, "b": 12.961, "c": 7.455, "beta": 109.49}, "sites": [["K", "2a", 0, 0, 0], ["K", "4g", 0, 0.3308, 0], ["K", "4h", 0, 0.1664, 0.5], ["Ag", "2d", 0, 0.5, 0.5], ["Cl", "4i", 0.2692, 0, 0.735], ["Cl", "8j", 0.2628, 0.1574, 0.2609]], "relaxed_in": "r²SCAN+rVV10", "starting_structure": "a calculated one from the Alexandria database"}, "values": {"r²SCAN_gap_without_the_coupling_eV": 3.95, "r²SCAN_gap_with_the_coupling_eV": 3.92, "valence_top_at": "zone-boundary point k = (0, 0, 0.5)", "conduction_bottom_at": "Γ", "valence_spin_splitting_meV": 0, "valence_spin_splitting_coefficient_α_eV_Å": 0, "conduction_spin_splitting_meV": 0, "conduction_spin_splitting_coefficient_α_eV_Å": 0}, "ground_state": {"method": "r²SCAN+rVV10", "program": "dft", "energy_above_hull_meV_per_atom": 25, "magnetic_order": "none"}, "notes_on_the_results": {"notes": ["Without the coupling, neither edge is a threefold level that lies clear of the other bands, so no split-off energy is given."]}, "run_times": {"this_property": ["r²SCAN single point, 2 runs (12 atoms): 16 s (3×3×3 k-mesh) and 31 s (5×5×5 k-mesh) on 4 vCPUs (Intel Xeon).", "r²SCAN single point with band energies (12 atoms, 3×3×3 k-mesh, bands at 76 k-points): 11 s on 16 vCPUs (Intel Xeon).", "r²SCAN single point with band energies (12 atoms, 3×3×3 k-mesh, bands at 45 k-points): 18 s on 4 vCPUs (Intel Xeon).", "r²SCAN+SOC single point with band energies (12 atoms, 3×3×3 k-mesh, with a search for the band edges over many further k-points): 12 s on 16 vCPUs (Intel Xeon).", "Together these used 10 vCPU-minutes."]}}